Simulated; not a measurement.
{"formula": "Y4InN3", "space_group": "P6_3/mmc", "property": "Bader charges", "method": {"name": "r²SCAN, with Bader's analysis of the density", "program": "our DFT code", "known_error": "In our tests on over 100 crystals, our DFT code's and VASP's mean charges of an element differed by 0.01 e in the median, and by about 0.3 e at most, in perchlorates, where our DFT code's match a calculation with all the electrons."}, "notes": ["Sites are numbered by element in the order of the structure's list, and are given only where an element's atoms differ by 0.05 e or more.", "A Bader charge is not an oxidation state: in a salt it's usually smaller, and in an alloy it also counts how the atoms share the space.", "Our own script averages the atoms' charges, and gives any maximum of the density on a bond between two like atoms of a non-metal or metalloid to those atoms.", "Electrons between the atoms, as in an electride, count as an atom's unless the density has a maximum there."], "structure": {"cell": {"a": 3.494, "c": 27.04}, "sites": [["Y", "4e", 0, 0, 0.1524], ["Y", "4f", "1/3", "2/3", 0.0506], ["In", "2c", "1/3", "2/3", 0.25], ["N", "2a", 0, 0, 0], ["N", "4f", "1/3", "2/3", 0.6066]], "relaxed_in": "r²SCAN", "starting_structure": "a calculated one from the Open Quantum Materials Database"}, "values": {"mean_charges_e": {"Y": 1.81, "In": -1.22, "N": -2.0}, "charges_of_unlike_sites_e": {"Y1": 1.73, "Y2": 1.88}, "mean_basin_volumes_Å3": {"Y": 14.5, "In": 35.7, "N": 16.5}}, "ground_state": {"method": "r²SCAN", "program": "our DFT code", "energy_above_hull_meV_per_atom": 31, "magnetic_order": "none"}, "run_times": {"this_property": ["Our DFT code, r²SCAN single point with Bader charges (16 atoms, 392 k-points): 38 s on 4 vCPUs (AMD EPYC)."]}}